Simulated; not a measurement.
{"material": "amorphous Hf₇₅Mg₂₅ oxide", "nominal_atomic_percent": {"Hf": 27.27, "Mg": 9.09, "O": 63.64}, "how_its_cells_were_made": "The learned potential PET-MAD-S 1.6 cooled 6 melts of about 99 atoms (starting temperature 4100 to 4200 K) at 91 to 93 K/ps, with its pressure corrected to DFT's, to 45% of their starting temperature, and then to 300 K in a few ps. VASP, in r²SCAN+rVV10 without spin, then relaxed each glass's atoms and volume at 0 K. Springs kept the hot anions from pairing. So fast a quench leaves more disorder than a real glass has, and the composition may really crystallise or unmix.", "cell": "Number 4 of 6. One cell's values scatter about the glass's.", "atoms_in_the_cell": {"Hf": 27, "Mg": 9, "O": 63}, "structure": {"method": "A learned potential's quench, last relaxed in r²SCAN+rVV10 by our DFT code.", "cubic_cell_side_angstrom": 10.631, "positions_angstrom": {"Hf": [[9.73, 7.01, 4.73], [3.59, 7.18, 8.0], [7.39, 2.07, 4.16], [5.0, 0.27, 2.2], [4.64, 7.33, 1.53], [3.63, 3.76, 8.06], [3.81, 1.78, 5.3], [0.05, 8.5, 7.59], [0.99, 8.78, 2.19], [6.88, 7.61, 7.02], [8.51, 9.89, 5.26], [9.45, 3.23, 9.0], [6.18, 8.79, 9.83], [6.55, 4.93, 9.36], [2.24, 9.54, 5.42], [0.47, 2.93, 5.97], [9.76, 6.04, 0.18], [8.84, 1.27, 1.52], [1.18, 3.38, 0.56], [8.33, 4.48, 6.12], [5.01, 4.99, 4.65], [7.2, 5.0, 2.42], [4.76, 1.19, 9.52], [1.19, 0.94, 8.5], [8.38, 0.24, 8.45], [2.04, 5.65, 2.66], [4.39, 3.75, 1.02]], "Mg": [[0.58, 5.7, 8.12], [2.87, 9.22, 10.14], [6.01, 8.02, 4.17], [10.05, 9.26, 10.53], [1.68, 1.41, 3.06], [10.01, 3.87, 3.27], [8.28, 8.31, 1.83], [5.76, 0.09, 6.62], [1.95, 6.02, 5.63]], "O": [[5.29, 3.25, 9.62], [8.79, 0.66, 3.9], [9.44, 10.08, 1.63], [6.0, 5.08, 0.69], [4.24, 7.65, 10.15], [2.6, 7.65, 1.97], [2.89, 7.8, 6.1], [2.85, 3.53, 10.04], [3.54, 5.58, 1.31], [4.47, 1.91, 7.54], [5.72, 1.28, 4.85], [5.36, 3.81, 2.89], [4.85, 10.08, 0.22], [8.55, 8.99, 7.34], [4.81, 8.98, 2.9], [0.04, 2.21, 2.07], [6.59, 9.15, 5.63], [3.95, 3.77, 5.85], [9.92, 1.7, 7.63], [8.08, 9.44, 9.98], [1.29, 10.15, 7.01], [6.26, 0.1, 8.67], [8.43, 4.53, 10.22], [0.29, 4.98, 1.64], [1.73, 1.7, 5.02], [5.83, 6.36, 3.12], [7.61, 3.86, 7.9], [6.87, 0.96, 2.28], [10.3, 8.98, 5.47], [10.1, 4.29, 7.26], [1.95, 8.09, 8.67], [1.37, 9.77, 0.57], [5.21, 8.48, 7.88], [0.35, 2.02, 10.02], [8.19, 3.17, 2.5], [10.21, 7.75, 1.15], [1.82, 2.65, 7.54], [6.46, 8.11, 1.05], [6.76, 3.9, 5.03], [2.47, 3.5, 2.13], [3.63, 1.16, 3.33], [9.24, 2.94, 5.07], [5.69, 6.54, 5.76], [8.26, 6.3, 1.47], [0.76, 7.06, 3.62], [8.8, 5.36, 3.97], [2.43, 5.44, 7.53], [3.25, 5.79, 4.18], [2.96, 0.39, 9.23], [10.12, 7.14, 9.11], [8.38, 6.45, 6.3], [8.3, 8.25, 3.86], [3.83, 10.49, 5.93], [8.44, 1.65, 10.08], [0.29, 4.59, 9.75], [0.31, 6.78, 6.45], [0.87, 4.43, 4.67], [7.76, 0.72, 6.5], [1.51, 10.07, 3.6], [7.0, 6.9, 8.97], [10.33, 10.14, 8.89], [4.45, 1.74, 0.88], [4.83, 5.44, 8.3]]}}, "density": {"method": "The volume that VASP's r²SCAN+rVV10 gave after the learned potential's quench.", "known_error": "It was 4% from the measured density (root mean square) in 45 oxide glasses and dense films.", "g_per_cm3": 8.36}, "thermal_conductivity": {"method": "Calculated by the harmonic theory of Allen and Feldman, in r²SCAN+rVV10 without spin, by our plane-wave PAW DFT code. That relaxed the cell's atoms again at its volume, to 0.003 eV/Å, and found its force constants by perturbation theory, at 500 eV and Γ. They were interpolated to 4×4×4 wavevectors, with the long-ranged forces of the Born charges. A mode's diffusivity sums its couplings to the others by the heat flux, and we gave that sum's delta function a Gaussian's standard deviation of 1.2 meV, which is four spacings of the lower half of the modes. The modes have Bose–Einstein statistics, and the structure is frozen at every temperature. Anharmonicity, the long free paths of sound waves, any electrons' heat and a film's interfaces are left out.", "known_error": "It usually reads low, and it failed its check on films. For about 55 bulk oxide glasses at room temperature, it gave a median 0.8 of the measured value, and 0.65 to 1.1 for eight in ten. About a quarter of those were measured as diffusivities, which we multiplied by our own heat capacities. For 19 oxide and nitride films the median was 0.8 too, but that range was 0.5 to 1.6, and it predicted the changes between one laboratory's films no better than assuming none. In–Zn and In–Ga–Zn oxides read 0.45 to 0.75, and no oxide of Hf or Zr could be checked. Other temperatures are nearly unchecked, and the cold values can be much lower still, as Si₃N₄'s was at 100 K.", "cautions": ["Some of these results are doubtful; see the notes after them."], "at_300_k_w_per_m_k": 0.844, "along_x_y_and_z_at_300_k_w_per_m_k": [0.833, 0.877, 0.823], "by_temperature_w_per_m_k": {"100 K": 0.405, "150 K": 0.566, "200 K": 0.69, "250 K": 0.78, "300 K": 0.844, "400 K": 0.924, "500 K": 0.969, "600 K": 0.995}, "notes_on_the_results": {"cautions": ["In this cell, some interpolated modes away from Γ are imaginary, and are left out."]}}, "dielectric_response": {"method": "Perturbation theory in r²SCAN+rVV10 by our DFT code, on a shifted 2×2×2 mesh, with the ions' part from the harmonic modes at Γ. One soft mode can dominate that part in a cell.", "known_error": "These weren't themselves checked against measurements. In 356 oxide cells both constants were a median 2% above those of a method in VASP, whose static constant erred by about 25% against measured oxides. That one was 1.6 to 1.8 times too high for five of nine films with much La or Zr, and only 0.4 to 0.6 of the four highest measured constants, those of Nb₂O₅, SrTa₂O₆, LaLuO₃ and a bismuth borate.", "electronic_dielectric_constant": 4.1, "static_dielectric_constant": 21.3, "mean_born_charges_e": {"Hf": 4.9, "Mg": 2.15, "O": -2.41}}, "run_times": ["r²SCAN+rVV10 relaxation, perturbation theory with a field and Allen–Feldman sums in our DFT code (99 atoms): 757 s on 16 vCPUs (AMD EPYC)."]}